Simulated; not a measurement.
{"formula": "C10H9BrClNO2", "space_group": "P2_1", "property": "electric field gradients and quadrupole couplings", "method": {"name": "r²SCAN+rVV10", "program": "dft", "known_error": "In our tests on 74 crystals, 83 quadrupole couplings of various elements lay typically 10% from the measured ones, and within 25% four times in five, though small ones can be far off."}, "notes": ["The gradients are for atoms at rest. Vzz is the tensor's principal value of largest size. A coupling is the size of eQVzz/h, for the isotope's tabulated quadrupole moment Q (Stone, IAEA, INDC(NDS)-0833, 2021). A site's number counts its element's sites in the structure's order.", "Our tests had no ²H, and no ¹⁴N in a molecule. Where water or a CH₃, NH₃ or NH₄ group turns, a measured coupling is an average, and can be far smaller.", "The remaining notes are on the crystal's structure and ground state.", "In a crystal of molecules, the gap in r²SCAN+rVV10 was typically 35 to 45% narrower than by G₀W₀ in our tests."], "structure": {"cell": {"a": 5.86, "b": 7.578, "c": 11.239, "beta": 95.91}, "sites": [["C", "2a", 0.0009, 0, 0.0615], ["C", "2a", 0.0327, 0.9372, 0.3784], ["C", "2a", 0.0393, 0.7422, 0.3396], ["C", "2a", 0.0617, 0.555, 0.7258], ["C", "2a", 0.0815, 0.0721, 0.1719], ["C", "2a", 0.126, 0.0145, 0.9633], ["C", "2a", 0.2925, 0.1599, 0.1837], ["C", "2a", 0.3341, 0.1031, 0.9773], ["C", "2a", 0.3909, 0.8154, 0.4326], ["C", "2a", 0.4198, 0.1749, 0.0867], ["H", "2a", 0.0222, 0.7271, 0.2424], ["H", "2a", 0.0797, 0.453, 0.5505], ["H", "2a", 0.0599, 0.9598, 0.8776], ["H", "2a", 0.0909, 0.1638, 0.6226], ["H", "2a", 0.164, 0.4337, 0.9494], ["H", "2a", 0.2317, 0.5045, 0.7577], ["H", "2a", 0.3306, 0.0795, 0.4648], ["H", "2a", 0.3556, 0.2221, 0.2676], ["H", "2a", 0.4187, 0.7455, 0.9047], ["O", "2a", 0.2629, 0.6788, 0.3852], ["O", "2a", 0.4117, 0.2934, 0.5235], ["N", "2a", 0.2705, 0.9664, 0.422], ["Br", "2a", 0.4985, 0.1371, 0.8417], ["Cl", "2a", 0.1178, 0.7732, 0.6668]], "relaxed_in": "r²SCAN+rVV10", "starting_structure": "a measured one from the Crystallography Open Database"}, "values": {"sites": {"C1": {"Vzz_1e21_V_per_m2": 2.98, "asymmetry": 0.06}, "C2": {"Vzz_1e21_V_per_m2": 2.52, "asymmetry": 0.74}, "C3": {"Vzz_1e21_V_per_m2": 4.47, "asymmetry": 0.3}, "C4": {"Vzz_1e21_V_per_m2": 4.54, "asymmetry": 0.19}, "C5": {"Vzz_1e21_V_per_m2": 2.18, "asymmetry": 0.68}, "C6": {"Vzz_1e21_V_per_m2": 2.6, "asymmetry": 0.22}, "C7": {"Vzz_1e21_V_per_m2": 3.15, "asymmetry": 0.08}, "C8": {"Vzz_1e21_V_per_m2": -3.49, "asymmetry": 0.56}, "C9": {"Vzz_1e21_V_per_m2": -2.64, "asymmetry": 0.73}, "C10": {"Vzz_1e21_V_per_m2": 2.62, "asymmetry": 0.23}, "H1": {"Vzz_1e21_V_per_m2": 2.64, "asymmetry": 0.07, "isotope": "2H", "quadrupole_coupling_size_MHz": 0.183, "highest_NQR_line_MHz": 0.14}, "H2": {"Vzz_1e21_V_per_m2": 2.53, "asymmetry": 0.04, "isotope": "2H", "quadrupole_coupling_size_MHz": 0.175, "highest_NQR_line_MHz": 0.133}, "H3": {"Vzz_1e21_V_per_m2": 2.83, "asymmetry": 0.06, "isotope": "2H", "quadrupole_coupling_size_MHz": 0.196, "highest_NQR_line_MHz": 0.15}, "H4": {"Vzz_1e21_V_per_m2": 2.74, "asymmetry": 0.07, "isotope": "2H", "quadrupole_coupling_size_MHz": 0.189, "highest_NQR_line_MHz": 0.145}, "H5": {"Vzz_1e21_V_per_m2": 2.84, "asymmetry": 0.07, "isotope": "2H", "quadrupole_coupling_size_MHz": 0.196, "highest_NQR_line_MHz": 0.151}, "H6": {"Vzz_1e21_V_per_m2": 2.62, "asymmetry": 0.03, "isotope": "2H", "quadrupole_coupling_size_MHz": 0.181, "highest_NQR_line_MHz": 0.137}, "H7": {"Vzz_1e21_V_per_m2": 2.83, "asymmetry": 0.19, "isotope": "2H", "quadrupole_coupling_size_MHz": 0.196, "highest_NQR_line_MHz": 0.156}, "H8": {"Vzz_1e21_V_per_m2": 2.8, "asymmetry": 0.06, "isotope": "2H", "quadrupole_coupling_size_MHz": 0.194, "highest_NQR_line_MHz": 0.148}, "H9": {"Vzz_1e21_V_per_m2": 2.86, "asymmetry": 0.05, "isotope": "2H", "quadrupole_coupling_size_MHz": 0.198, "highest_NQR_line_MHz": 0.151}, "O1": {"Vzz_1e21_V_per_m2": 16.0, "asymmetry": 0.72, "isotope": "17O", "quadrupole_coupling_size_MHz": 9.9, "highest_NQR_line_MHz": 2.74}, "O2": {"Vzz_1e21_V_per_m2": -12.0, "asymmetry": 0.71, "isotope": "17O", "quadrupole_coupling_size_MHz": 7.44, "highest_NQR_line_MHz": 2.06}, "N": {"Vzz_1e21_V_per_m2": -8.61, "asymmetry": 0.35, "isotope": "14N", "quadrupole_coupling_size_MHz": 4.25, "highest_NQR_line_MHz": 3.56}, "Br": {"Vzz_1e21_V_per_m2": 74.1, "asymmetry": 0.13, "isotope": "79Br", "quadrupole_coupling_size_MHz": 553, "highest_NQR_line_MHz": 278}, "Cl": {"Vzz_1e21_V_per_m2": 34.6, "asymmetry": 0.01, "Vzz_axis": "towards a neighbouring C", "isotope": "35Cl", "quadrupole_coupling_size_MHz": 68.3, "highest_NQR_line_MHz": 34.2}}}, "ground_state": {"method": "r²SCAN+rVV10", "program": "dft", "energy_above_hull_meV_per_atom": 259, "magnetic_order": "none"}, "notes_on_the_results": {"notes": ["Among the atoms of Cl, Vzz lies along 2 different directions.", "By Löwdin's projections, Cl's p orbital along the axis of Vzz holds 1.30 electrons, and the two across it 1.96 each on average. These counts move charge from anions to cations, so they compare only between sites with like neighbours, and to about 0.03 electron. In our tests such counts followed large changes of a gradient, but not always those of about 10%."]}, "run_times": {"this_property": ["r²SCAN+rVV10 single point with electric field gradients (48 atoms, 90 k-points): 19 s on 16 vCPUs (AMD EPYC).", "r²SCAN+rVV10 single point (48 atoms, 90 k-points): 52 s on 16 vCPUs (Intel Xeon).", "Together these used 19 vCPU-minutes."]}}